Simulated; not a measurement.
{"formula": "VCu4Zn5", "space_group": "P4/mmm", "property": "Bader charges", "method": {"name": "r²SCAN, with Bader's analysis of the density", "program": "our DFT code", "known_error": "In our tests on over 100 crystals, our DFT code's and VASP's mean charges of an element differed by 0.01 e in the median, and by about 0.3 e at most, in perchlorates, where our DFT code's match a calculation with all the electrons."}, "notes": ["Sites are numbered by element in the order of the structure's list, and are given only where an element's atoms differ by 0.05 e or more.", "A Bader charge is not an oxidation state: in a salt it's usually smaller, and in an alloy it also counts how the atoms share the space.", "Our own script averages the atoms' charges, and gives any maximum of the density on a bond between two like atoms of a non-metal or metalloid to those atoms.", "Electrons between the atoms, as in an electride, count as an atom's unless the density has a maximum there."], "caution": "The crystal's structure or ground state is in some doubt; see the notes after the results.", "structure": {"cell": {"a": 2.681, "c": 17.712}, "sites": [["V", "1a", 0, 0, 0], ["Cu", "2g", 0, 0, 0.2083], ["Cu", "2g", 0, 0, 0.4023], ["Zn", "1d", 0.5, 0.5, 0.5], ["Zn", "2h", 0.5, 0.5, 0.1106], ["Zn", "2h", 0.5, 0.5, 0.3051]], "relaxed_in": "r²SCAN", "starting_structure": "a calculated one from the Alexandria database"}, "values": {"mean_charges_e": {"V": 0.63, "Cu": -0.16, "Zn": 0.0}, "charges_of_unlike_sites_e": {"Zn1": 0.16, "Zn2": -0.23, "Zn3": 0.15}, "mean_basin_volumes_Å3": {"V": 12.4, "Cu": 12.6, "Zn": 12.9}}, "ground_state": {"method": "r²SCAN", "program": "our DFT code", "energy_above_hull_meV_per_atom": 5, "magnetic_order": "antiferromagnetic"}, "notes_on_the_results": {"notes": ["The remaining notes are on the crystal's structure and ground state.", "Only some starts reach its moments, and DFT often gives such a metal moments that the real one lacks, so this one's may not be real."]}, "run_times": {"this_property": ["Our DFT code, r²SCAN single point with Bader charges (20 atoms, 507 k-points, spin-polarised): 37 s on 16 vCPUs (AMD EPYC)."]}}